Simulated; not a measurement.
{"formula": "Ba3MgNb2O9", "space_group": "P-3m1", "property": "point defect", "of": {"defect": "Ba on Mg's site"}, "method": {"name": "DD-RSH-CAM supercell at one k-point, with the atoms held where r²SCAN left them after a search in PBEsol, and corrected for its size", "program": "VASP 6.6.1, with our DFT code for the band gap and the permittivities, and pydefect 0.10.1 for the correction", "known_error": "This sort of defect wasn't checked systematically, but donors' levels deeper than 0.1 eV were 0.4 eV from measured ones on average, and anion vacancies' 0.2 eV."}, "notes": ["Charges from +2 to −2 were calculated, in a supercell of 90 atoms whose images lie 10.0 Å apart. There, at one mean-value k-point, away from Γ, VASP relaxed 14 defect structures with PBEsol, and then, with r²SCAN, the best at each charge that the defect held. A relaxation stops, often at its first step in the second functional, once it is predicted to gain under 4 meV more in the first or 8 meV in the second, and that gain is counted. One that runs out of steps may have up to 50 meV left. The size correction (after Kumagai and Oba) uses a static permittivity of 27 to 45 by axis.", "VASP then ran DD-RSH-CAM on four of the defect's structures and on the perfect cell, with the atoms held. Those are the states that were stable in r²SCAN or might become so, and the hybrid hasn't tested any other charge. The valence-band top is the perfect cell's highest level, moved by r²SCAN's step from its k-point to the true top, and the gap of 5.4 eV is DD-RSH-CAM's by our DFT code. DD-RSH-CAM's share of exact exchange falls from 100% at short range to 22% at long range, which is the inverse of the crystal's electronic permittivity, and is half way between at 0.3 Å. Where a band edge is made of d levels whose shell isn't full, DD-RSH-CAM's gap can be far too wide: by 1 to 3 eV in the monoxides from MnO to NiO (Liu et al., 2020, J. Phys.: Condens. Matter 32, 015502). In our tests it is 0.7 eV too wide in TiO₂, whose shell is empty, and in LiCoO₂, whose cobalt has no moment, it is 6.5 eV where HSE06 gives 4.2.", "An electron that might trap itself beside it wasn't sought. This Ba has no valence electron left to give once the defect's charge is 0, so at +2 the further holes are on the host's atoms, some of which may have formed a new bond. Only the nearest neighbours are listed, so longer bonds may be left out.", "The remaining notes are on the crystal's structure and ground state.", "In a wide-gap oxide of Ti, V, Nb, Ta, Mo or W, the gap in r²SCAN is typically 0 to 15% below the measured edge of absorption, by our tests."], "caution": "Some of these results are doubtful; see the notes after them.", "structure": {"cell": {"a": 5.785, "c": 7.1}, "sites": [["Ba", "1a", 0, 0, 0], ["Ba", "2d", "1/3", "2/3", 0.3331], ["Mg", "1b", 0, 0, 0.5], ["Nb", "2d", "1/3", "2/3", 0.8212], ["O", "3e", 0.5, 0, 0], ["O", "6i", 0.1718, 0.8282, 0.6745]], "relaxed_in": "r²SCAN", "starting_structure": "a measured one from the Crystallography Open Database"}, "values": {"host_band_gap_eV": 5.38, "stable_charges": [2, 0], "transition_levels": [{"charges": "+2/0", "above_valence_band_eV": 2.19, "below_conduction_band_eV": 3.18}]}, "ground_state": {"method": "r²SCAN", "program": "our DFT code", "energy_above_hull_meV_per_atom": 0, "magnetic_order": "none"}, "notes_on_the_results": {"notes": ["As the Fermi level rises through the gap, the defect's charge goes from +2 to 0. (+2/0) lies 2.19 eV above the valence-band top and 3.18 eV below the conduction-band bottom. It takes more than one electron at once (negative U), and there the charge +1 lies 0.12 eV higher. No negative state was found to be stable in the gap.", "Counting from the valence-band top, the study from r²SCAN's energies, in HSE06's gap of 4.3 eV, has (+2/0) at 1.44 eV. That puts (+2/0) 2.83 eV below HSE06's conduction-band bottom.", "At a charge of 0, it has 6 O at 2.33 to 2.52 Å, where Mg had 6 O at 2.12 Å, and lies 0.4 Å off the site, and 2 O atoms have moved 0.6 to 0.7 Å away from the defect's site. At a charge of +2, it has 6 O at 2.39 to 2.80 Å, where Mg had 6 O at 2.12 Å, and lies 0.7 Å off the site, and one O atom has moved 1.5 Å away from the defect's site.", "At a charge of +2, DD-RSH-CAM leaves a force of 1.6 eV/Å, net of any in the perfect cell, on an atom, so that state might gain up to some tenths of an eV by relaxing."]}, "run_times": {"this_property": ["Our DFT code, r²SCAN DFPT permittivity and Born charges with their ground state (15 atoms, 4×4×4 k-mesh, further k-points of its own for the field's response): 16 s on 16 vCPUs (AMD EPYC).", "Our DFT code, RPA@r²SCAN dielectric matrix at one q-point with its ground state (15 atoms, 9 k-points, 859 empty bands, 150 eV screening cutoff): 18 s on 16 vCPUs (AMD EPYC).", "Our DFT code, DD-RSH-CAM single point (15 atoms, 36 k-points): 30 s on 16 vCPUs (AMD EPYC).", "Our DFT code, DD-RSH-CAM's screened stand-in single point with band energies (15 atoms, 36 k-points, bands at 2 k-points): 38 s on 16 vCPUs (AMD EPYC).", "Our DFT code, r²SCAN single point (15 atoms, 4×4×4 k-mesh): 8 s on 4 vCPUs (AMD EPYC).", "Our DFT code, HSE06 single point with band energies (15 atoms, 36 k-points, bands at 2 k-points): 39 s on 16 vCPUs (AMD EPYC).", "Our DFT code, r²SCAN single point with band energies (15 atoms, 100 k-points, bands at 4 k-points): 9 s on 4 vCPUs (AMD EPYC).", "Our DFT code, r²SCAN DFPT Γ-point phonons, permittivity and Born charges with their ground state (15 atoms, 4×4×4 k-mesh, further k-points of its own for the field's response): 44 s on 16 vCPUs (Intel Xeon).", "pydefect, finite-size charge corrections, 24 runs: 2 to 5 s each on 4 vCPUs, summing to 61 s.", "Its runs, timed or not, include those on the perfect crystal, and the semilocal search for the defect's structures."]}}